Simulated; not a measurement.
{"formula": "SrUZrS6", "space_group": "P-31c", "property": "orbital make-up of the electronic states", "method": {"name": "r²SCAN+rVV10, with Löwdin's projections of the states", "program": "our DFT code", "known_error": "In our tests on 61 crystals, our DFT code and VASP agreed within 0.05 eV on a centre and 1 point on a share nine times in ten, but another choice of orbitals often changes a share by 10 to 60% of itself, and typically moves a centre by 0.1 eV, or by 0.3 for an early metal's d and 0.7 for a metal's p."}, "notes": ["Our DFT code projects the states on free atoms' orbitals, made orthogonal by Löwdin's method, and our own script averages over energy, so counts and shares are approximate.", "A shell's centre is the mean energy of the middle 80% of its filled states, over all its element's atoms, and its marks are the means around their 10% and 90% points. Its count includes its share of the bonds, so a formally empty shell has one too.", "In reality the 5f states of U are much changed by spin–orbit coupling and by correlation, which are left out, so their figures are only a rough guide.", "The shares of the highest filled and the lowest empty state are means over any states that are degenerate with them. Those within 0.3 eV can differ, since a flatter band nearby can outweigh that state.", "The rest of the states lies in shells that aren't named, such as most elements' outer s, or in no orbital, as between the atoms. Most metals' empty p shells aren't projected on, so their neighbours' counts and shares take in part of that weight.", "The empty d shell of Sr is projected on for the shares, and not for the counts.", "The d shells of Sr and U are wide enough to take in part of the neighbours' states, so their weight in the filled states can be too high.", "The remaining notes are on the crystal's structure and ground state.", "The gap in r²SCAN+rVV10 is typically 20 to 30% too narrow, by our tests.", "With spin–orbit coupling a gap in r²SCAN+rVV10 is usually too narrow, so it needn't be nearer the real one than the gap without."], "structure": {"cell": {"a": 6.626, "c": 12.495}, "sites": [["Sr", "2b", 0, 0, 0], ["U", "2c", "1/3", "2/3", 0.25], ["Zr", "2d", "2/3", "1/3", 0.25], ["S", "12i", 0.0012, 0.3764, 0.1324]], "relaxed_in": "r²SCAN+rVV10", "starting_structure": "a calculated one from the Alexandria database"}, "values": {"filled_shells": {"U 6d": {"electrons_per_atom": 2.9, "centre_eV": null, "lower_mark_eV": null, "upper_mark_eV": -1.3}, "U 5f": {"electrons_per_atom": 2.8, "centre_eV": -1.0, "lower_mark_eV": -2.3, "upper_mark_eV": -0.4}, "Zr 4d": {"electrons_per_atom": 2.6, "centre_eV": null, "lower_mark_eV": null, "upper_mark_eV": -1.1}, "S 3p": {"electrons_per_atom": 4.6, "centre_eV": -1.67, "lower_mark_eV": -3.1, "upper_mark_eV": -0.4}}, "shares_within_0.3_eV_of_the_valence_band_top_percent": {"S 3p": 87, "U 5f": 7, "U 6d": 2, "Zr 4d": 1, "Sr 4d": 1, "the rest": 2}, "shares_within_0.3_eV_of_the_conduction_band_bottom_percent": {"U 5f": 90, "Zr 4d": 4, "S 3p": 4, "the rest": 1}, "shares_of_the_highest_filled_state_percent": {"S 3p": 90, "U 5f": 4, "U 6d": 2, "Sr 4d": 1, "Zr 4d": 1, "the rest": 2}, "shares_of_the_lowest_empty_state_percent": {"U 5f": 99, "S 3p": 1}}, "ground_state": {"method": "r²SCAN+rVV10", "program": "our DFT code", "energy_above_hull_meV_per_atom": 108, "magnetic_order": "none"}, "notes_on_the_results": {"notes": ["Part of U 6d lies far down, among the s bands, which pull its lower mark down to −11.6 eV, and can pull its centre too, which comes out at −4.36 eV, so neither is given as a value.", "Part of Zr 4d lies far down, among the s bands, which pull its lower mark down to −9.2 eV, and can pull its centre too, which comes out at −2.78 eV, so neither is given as a value.", "Energies are from the valence-band top, and states are counted down to −12 eV, or −17 for U 6d, Zr 4d and S 3p. A shell may have gaps between its marks, so its centre is a mean and needn't be a level. Weight in a distant band can pull a mark far out, and the centre too."]}, "run_times": {"this_property": ["Our DFT code, r²SCAN+rVV10 single point with density of states, 2 runs (18 atoms, 75 k-points, 500-point k-mesh for the density of states): 44 to 57 s each on 16 vCPUs (Intel Xeon).", "Of these, the runs added for the analysis of the shells (methods run: r²SCAN+rVV10) used 15 vCPU-minutes.", "Of these, the runs added for the analysis of the band edges (methods run: r²SCAN+rVV10) used 12 vCPU-minutes.", "A calculation may also rest on runs that weren't added for it."]}}